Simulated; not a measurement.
{"formula": "BiMo6Se8", "space_group": "R-3", "property": "Bader charges", "method": {"name": "r²SCAN, with Bader's analysis of the density", "program": "our DFT code", "known_error": "In our tests on over 100 crystals, our DFT code's and VASP's mean charges of an element differed by 0.01 e in the median, and by about 0.3 e at most, in perchlorates, where our DFT code's match a calculation with all the electrons."}, "notes": ["Sites are numbered by element in the order of the structure's list, and are given only where an element's atoms differ by 0.05 e or more.", "A Bader charge is not an oxidation state: in a salt it's usually smaller, and in an alloy it also counts how the atoms share the space.", "Our own script averages the atoms' charges, and gives any maximum of the density on a bond between two like atoms of a non-metal or metalloid to those atoms.", "Electrons between the atoms, as in an electride, count as an atom's unless the density has a maximum there.", "The values leave out spin–orbit coupling."], "values": {"mean_charges_e": {"Bi": 1.14, "Mo": 0.83, "Se": -0.76}, "charges_of_unlike_sites_e": {"Se1": -0.7, "Se2": -0.78}, "mean_basin_volumes_Å3": {"Bi": 25.0, "Mo": 14.2, "Se": 25.9}}, "structure": {"cell": {"a": 9.622, "c": 11.868}, "sites": [["Bi", "3a", 0, 0, 0], ["Mo", "18f", 0.0144, 0.167, 0.4065], ["Se", "6c", 0, 0, 0.2396], ["Se", "18f", 0.0017, 0.3732, 0.2519]], "relaxed_in": "r²SCAN", "starting_structure": "a calculated one from the Alexandria database"}, "ground_state": {"method": "r²SCAN", "program": "our DFT code", "energy_above_hull_meV_per_atom": 50, "magnetic_order": "none"}, "run_times": {"this_property": ["Our DFT code, r²SCAN single point with Bader charges (15 atoms, 250 k-points): 18 s on 16 vCPUs (Intel Xeon)."]}}